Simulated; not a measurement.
{"material": "amorphous SiO₂/largely crystalline HfO₂ with an oxide layer of 50% In and 50% Sc", "family": "dipole layers between amorphous silica and largely crystalline hafnia", "design": {"dopant": "In", "codopant": "Sc", "share": 50}, "added_cations_1e14_per_cm2": {"In": 3.63, "Sc": 3.63}, "method": "Learned potentials made this structure. NEP89 quenched the two films, and PET-MAD relaxed them, and then, with every mass set to 25 u, melted the middle of the stack at 5000 K, held it at 3200 K for 4.5 ps, cooled it to 1400 K in 9 ps and then to 100 K, and relaxed it. r²SCAN at 500 eV (PAW, Γ point, dipole correction) then relaxed it for up to 12 steps, towards 0.12 eV/Å. Atoms tagged 0 stayed where the potentials put them, and those tagged 2 moved as one body. The undoped stacks' and crystalline oxides' values were calculated beforehand in the DFT code, with the same PAW files. A threshold shift is the vacuum step of a blank, which is the same stack with a layer of HfO₂, less this stack's.", "check_against_measurements": "This method missed its check: for six elements, differences between mean shifts were 0.32 V off, where 0.25 was allowed and predicting no change gives 0.44. That supports a large change's direction, and not its size. The other quantities are unchecked. No measured shift was compared for In. Measured with Sc alone, in other stacks: −0.05 V for a whole film of its oxide, with fixed charge taken out (Adachi et al., ECS Transactions 11(4), 157, 2007).", "limits": "There is no silicon channel, gate metal or fixed charge, and the layer was put at the interface by hand. The potentials have no explicit long-range electrostatics. PET-MAD's energies favour large dipoles more than r²SCAN's do, so it probably exaggerates differences between layers. The slab's free faces can set its gap. The melt's height is fixed by an assumed volume for each oxide, which the added thickness mostly repeats.", "note": "This is one small glass. Its step scatters from glass to glass by 0.6 to 1.2 V, depending on the layer, so only the mean of many is a prediction. A state's shares are as the DFT code divides it among the atoms, and another division would give other shares.", "zero_of_the_shifts": "The blank only adds HfO₂ to HfO₂, which should shift nothing, yet its vacuum step lies 0.26 ± 0.05 V from that of the stack with no layer, for an unknown cause. So the zero of these shifts is unsure by about that much, and those from the blank were mostly more negative than the measured ones. This layer's mean shift is negative from the blank and positive from the stack with no layer, so the calculation doesn't show which way it moves a threshold.", "threshold_shift_of_all_cells_V": {"mean": -0.08, "standard_error": 0.066, "cells": 127, "mean_from_the_stack_with_no_layer": 0.192}, "r2SCAN": {"vacuum_step_hafnia_less_silica_eV": -2.782, "slab_gap_eV": 3.383, "highest_filled_state_shares": {"Si": 0.03, "O": 0.95, "Hf": 0.0, "In": 0.01, "Sc": 0.01}, "lowest_empty_state_shares": {"Si": 0.01, "O": 0.42, "Hf": 0.5, "In": 0.06, "Sc": 0.01}, "threshold_shift_V": 0.941, "largest_force_left_eV_per_angstrom": 0.104, "dopants": {"In": {"effective_coordination_number": 4.46, "oxygen_bond_angstrom": 2.1, "share_of_its_oxygens_on_Si": 0.71, "share_of_its_oxygens_on_Hf": 0.29}, "Sc": {"effective_coordination_number": 5.09, "oxygen_bond_angstrom": 2.101, "share_of_its_oxygens_on_Si": 0.38, "share_of_its_oxygens_on_Hf": 0.67}}, "Si_O_Si_bridges": 39, "oxygens_on_one_Si": 18, "O_O_bonds": 0}, "structure_from_the_learned_potentials": {"cell_angstrom": [10.5, 10.5, 29.0], "elements": "Si O O O O Si Si O O O Si O Si O O Si Si O Si Si O O O O O O O Si O O Si O O O O O O O Si O Si Si O O Si O Si O O O O Si O O O O Si O O O Si O O Si O O Si O O Si Si Si O O O O Hf O O Hf Hf O O O O O Hf O O O O O Hf O O O Hf O O O O O O Hf O O Hf Hf Hf O O O O O Hf O O Hf Hf Hf O O Hf O O Hf O O O O Hf Hf O O Hf O Hf O Hf Hf O Hf Hf O O O In Sc O O In In O Sc O O O Sc O Sc In O O O", "tags": "11111010010010001101010101001101001111001001101010010010000111100101101111211121121112111212112221221111212212122111111222222121212211222212222211111111111111111111", "positions_angstrom": [[8.848, 1.181, 16.528], [8.922, 0.126, 11.967], [2.762, 8.594, 10.507], [0.564, 9.129, 11.831], [10.238, 2.064, 16.675], [1.683, 9.349, 5.914], [9.174, 6.945, 9.578], [3.358, 4.165, 8.51], [4.925, 0.256, 5.672], [8.844, 8.337, 10.391], [9.61, 0.079, 6.098], [5.833, 0.377, 8.138], [2.025, 3.407, 13.67], [0.012, 7.313, 8.79], [5.95, 8.423, 5.342], [5.747, 9.278, 8.408], [8.19, 2.54, 9.977], [1.869, 2.143, 14.656], [7.364, 8.308, 6.186], [7.929, 5.078, 11.259], [2.105, 6.207, 7.757], [3.255, 4.358, 13.974], [8.967, 1.576, 5.92], [8.514, 0.109, 15.389], [4.511, 8.769, 7.463], [5.365, 8.665, 9.884], [7.072, 8.589, 7.77], [4.584, 9.181, 5.869], [7.251, 1.359, 10.573], [2.684, 0.356, 11.851], [1.116, 0.447, 8.219], [8.689, 4.458, 12.552], [8.209, 4.13, 6.611], [3.106, 8.949, 5.191], [9.397, 5.754, 10.675], [1.514, 6.797, 14.134], [7.387, 3.946, 10.247], [6.034, 4.293, 13.396], [8.014, 2.541, 6.842], [8.266, 6.064, 8.511], [9.447, 9.12, 11.737], [0.682, 6.831, 7.386], [0.907, 7.991, 6.308], [8.796, 8.257, 12.942], [5.69, 2.725, 13.398], [1.533, 2.036, 8.204], [7.36, 0.662, 12.034], [8.243, 2.182, 8.414], [1.572, 5.093, 10.188], [2.145, 10.183, 7.226], [6.48, 2.259, 6.435], [1.807, 9.773, 11.017], [10.131, 0.107, 7.656], [10.202, 5.732, 6.73], [6.373, 9.934, 12.323], [7.892, 6.78, 6.017], [8.597, 5.654, 6.961], [3.987, 2.076, 7.244], [8.492, 9.428, 5.779], [9.696, 2.762, 10.526], [3.235, 1.856, 11.509], [3.879, 6.41, 9.706], [0.656, 4.384, 13.502], [5.31, 1.259, 6.876], [0.48, 10.253, 5.22], [3.452, 1.976, 9.915], [3.064, 2.584, 8.442], [1.153, 10.467, 9.731], [4.466, 7.443, 12.136], [2.675, 5.5, 9.077], [4.132, 7.756, 10.542], [0.473, 5.688, 14.61], [4.323, 6.972, 15.462], [5.75, 0.088, 18.192], [1.978, 9.241, 21.995], [8.87, 0.259, 18.011], [7.285, 9.151, 18.509], [1.978, 0.152, 18.344], [8.977, 9.241, 21.994], [5.989, 6.852, 16.336], [2.096, 6.552, 19.682], [3.729, 8.914, 23.808], [3.743, 7.85, 19.843], [1.667, 8.031, 18.417], [0.138, 0.048, 20.112], [1.974, 1.268, 21.794], [0.416, 3.908, 17.651], [1.978, 5.089, 18.313], [3.785, 5.318, 20.141], [5.478, 3.989, 21.994], [6.86, 7.185, 14.433], [8.978, 3.993, 21.997], [5.398, 6.697, 19.677], [3.715, 2.635, 19.89], [3.727, 1.222, 23.748], [0.226, 6.474, 23.758], [3.729, 10.354, 22.277], [3.838, 0.121, 20.096], [7.228, 6.473, 23.753], [1.979, 3.992, 21.992], [7.161, 7.741, 19.905], [7.318, 0.077, 20.182], [2.167, 2.619, 17.698], [5.503, 1.473, 19.674], [0.23, 3.663, 23.807], [9.484, 6.338, 14.765], [5.477, 7.768, 23.384], [0.227, 10.356, 22.278], [7.08, 4.01, 17.952], [7.226, 3.663, 23.809], [0.167, 2.626, 19.49], [0.227, 8.916, 23.807], [8.975, 1.269, 21.797], [3.705, 0.244, 16.483], [1.989, 1.586, 19.693], [9.055, 4.771, 18.223], [0.687, 4.844, 15.983], [8.999, 1.444, 19.769], [8.865, 6.362, 19.662], [8.977, 7.769, 23.384], [8.979, 6.52, 21.8], [3.729, 6.472, 23.756], [5.477, 2.517, 23.383], [5.475, 1.268, 21.797], [0.227, 1.222, 23.75], [0.299, 9.422, 18.239], [7.226, 8.914, 23.808], [5.452, 8.058, 18.016], [5.475, 6.516, 21.8], [0.58, 9.933, 16.347], [8.978, 2.517, 23.383], [1.977, 7.77, 23.388], [5.308, 2.754, 17.91], [7.347, 2.575, 19.528], [0.228, 5.108, 22.285], [5.479, 9.239, 21.992], [3.728, 5.106, 22.282], [7.228, 1.221, 23.754], [1.868, 1.015, 16.296], [7.228, 5.104, 22.282], [1.976, 6.52, 21.803], [1.978, 2.517, 23.38], [7.229, 10.355, 22.28], [3.727, 3.663, 23.808], [9.313, 8.108, 18.721], [7.081, 5.079, 16.219], [6.576, 7.948, 12.476], [0.236, 4.176, 11.333], [2.027, 2.87, 12.078], [5.396, 5.411, 18.031], [7.717, 5.176, 14.217], [3.481, 6.369, 13.728], [7.057, 1.847, 13.105], [3.76, 9.4, 18.428], [7.555, 8.269, 16.7], [4.574, 2.262, 12.278], [6.935, 6.299, 11.374], [3.718, 4.032, 18.437], [5.153, 2.239, 14.842], [5.469, 1.314, 16.415], [8.696, 8.486, 14.978], [7.146, 5.232, 20.014], [7.615, 2.247, 16.756], [0.218, 5.754, 20.188]]}, "structure_after_r2SCAN": {"cell_angstrom": [10.5, 10.5, 29.0], "elements": "Si O O O O Si Si O O O Si O Si O O Si Si O Si Si O O O O O O O Si O O Si O O O O O O O Si O Si Si O O Si O Si O O O O Si O O O O Si O O O Si O O Si O O Si O O Si Si Si O O O O Hf O O Hf Hf O O O O O Hf O O O O O Hf O O O Hf O O O O O O Hf O O Hf Hf Hf O O O O O Hf O O Hf Hf Hf O O Hf O O Hf O O O O Hf Hf O O Hf O Hf O Hf Hf O Hf Hf O O O In Sc O O In In O Sc O O O Sc O Sc In O O O", "tags": "11111010010010001101010101001101001111001001101010010010000111100101101111211121121112111212112221221111212212122111111222222121212211222212222211111111111111111111", "positions_angstrom": [[9.009, 0.889, 16.504], [9.017, 0.003, 12.061], [2.802, 8.53, 10.477], [0.641, 9.031, 11.82], [10.404, 1.761, 16.662], [1.683, 9.349, 5.914], [9.193, 6.899, 9.577], [3.358, 4.165, 8.51], [4.925, 0.256, 5.672], [8.858, 8.27, 10.423], [9.61, 0.079, 6.098], [5.833, 0.377, 8.138], [2.119, 3.246, 13.683], [0.012, 7.313, 8.79], [5.95, 8.423, 5.342], [5.747, 9.278, 8.408], [8.261, 2.442, 9.986], [1.989, 1.96, 14.656], [7.364, 8.308, 6.186], [8.012, 4.981, 11.245], [2.105, 6.207, 7.757], [3.344, 4.198, 14.012], [8.967, 1.576, 5.92], [8.64, -0.16, 15.363], [4.511, 8.769, 7.463], [5.397, 8.641, 9.89], [7.072, 8.589, 7.77], [4.584, 9.181, 5.869], [7.388, 1.213, 10.591], [2.757, 0.271, 11.81], [1.116, 0.447, 8.219], [8.808, 4.354, 12.521], [8.209, 4.13, 6.611], [3.106, 8.949, 5.191], [9.442, 5.676, 10.638], [1.655, 6.62, 14.242], [7.434, 3.821, 10.299], [6.096, 4.146, 13.457], [8.014, 2.541, 6.842], [8.266, 6.064, 8.511], [9.525, 9.004, 11.76], [0.682, 6.831, 7.386], [0.907, 7.991, 6.308], [8.906, 8.085, 12.939], [5.762, 2.578, 13.412], [1.533, 2.036, 8.204], [7.464, 0.543, 12.065], [8.243, 2.182, 8.414], [1.604, 5.094, 10.218], [2.145, 10.183, 7.226], [6.48, 2.259, 6.435], [1.85, 9.708, 10.98], [10.131, 0.107, 7.656], [10.202, 5.732, 6.73], [6.472, 9.822, 12.381], [7.892, 6.78, 6.017], [8.597, 5.654, 6.961], [3.987, 2.076, 7.244], [8.492, 9.428, 5.779], [9.774, 2.673, 10.515], [3.314, 1.769, 11.483], [3.915, 6.373, 9.693], [0.754, 4.228, 13.53], [5.31, 1.259, 6.876], [0.48, 10.253, 5.22], [3.492, 1.952, 9.898], [3.064, 2.584, 8.442], [1.171, 10.432, 9.727], [4.524, 7.369, 12.129], [2.675, 5.5, 9.077], [4.179, 7.71, 10.535], [0.6, 5.501, 14.654], [4.447, 6.761, 15.489], [5.936, -0.237, 18.128], [2.166, 8.862, 21.947], [9.05, -0.056, 17.969], [7.455, 8.817, 18.482], [2.148, -0.17, 18.273], [9.164, 8.862, 21.945], [6.134, 6.578, 16.304], [2.282, 6.202, 19.636], [3.916, 8.536, 23.76], [3.929, 7.489, 19.834], [1.893, 7.73, 18.398], [0.321, -0.316, 20.062], [2.162, 0.89, 21.745], [0.588, 3.589, 17.628], [2.173, 4.759, 18.267], [3.962, 4.957, 20.105], [5.665, 3.61, 21.946], [6.97, 6.984, 14.419], [9.166, 3.614, 21.949], [5.588, 6.337, 19.638], [3.894, 2.27, 19.856], [3.915, 0.843, 23.7], [0.414, 6.095, 23.71], [3.917, 9.975, 22.229], [4.011, -0.248, 20.047], [7.415, 6.094, 23.705], [2.166, 3.614, 21.944], [7.358, 7.374, 19.857], [7.509, -0.287, 20.144], [2.334, 2.292, 17.667], [5.689, 1.12, 19.611], [0.418, 3.284, 23.759], [9.614, 6.156, 14.788], [5.665, 7.39, 23.336], [0.414, 9.977, 22.23], [7.247, 3.686, 17.9], [7.414, 3.284, 23.761], [0.347, 2.28, 19.474], [0.414, 8.538, 23.759], [9.163, 0.89, 21.749], [3.865, -0.03, 16.411], [2.168, 1.236, 19.645], [9.228, 4.411, 18.207], [0.771, 4.613, 16.011], [9.18, 1.108, 19.73], [9.052, 6.01, 19.607], [9.164, 7.39, 23.336], [9.166, 6.141, 21.751], [3.916, 6.094, 23.708], [5.664, 2.138, 23.335], [5.663, 0.889, 21.749], [0.415, 0.844, 23.702], [0.481, 9.082, 18.178], [7.413, 8.535, 23.76], [5.626, 7.735, 18.015], [5.663, 6.137, 21.752], [0.735, 9.615, 16.29], [9.165, 2.139, 23.335], [2.164, 7.391, 23.339], [5.488, 2.41, 17.886], [7.529, 2.218, 19.494], [0.416, 4.729, 22.236], [5.666, 8.86, 21.943], [3.916, 4.728, 22.234], [7.416, 0.843, 23.706], [2.034, 0.723, 16.233], [7.416, 4.726, 22.234], [2.164, 6.141, 21.754], [2.165, 2.139, 23.331], [7.416, 9.977, 22.232], [3.915, 3.285, 23.759], [9.519, 7.753, 18.679], [7.268, 4.817, 16.207], [6.658, 7.829, 12.477], [0.304, 4.098, 11.334], [2.116, 2.768, 12.082], [5.553, 5.071, 17.995], [7.837, 4.993, 14.189], [3.609, 6.211, 13.725], [7.154, 1.741, 13.119], [3.89, 9.018, 18.407], [7.733, 7.968, 16.683], [4.661, 2.125, 12.273], [6.982, 6.163, 11.407], [3.9, 3.678, 18.396], [5.24, 2.031, 14.845], [5.633, 0.994, 16.34], [8.885, 8.241, 14.969], [7.323, 4.876, 19.976], [7.785, 1.957, 16.736], [0.408, 5.396, 20.138]]}, "run_times": ["melt and quench of 2 cells with the learned potential PET-MAD, 64 runs (164 atoms): 2,557 to 7,213 s each on 4 vCPUs (AMD EPYC, Intel Xeon).", "r²SCAN relaxation, 128 runs (164 atoms): 101 to 719 s each on 16 vCPUs (AMD EPYC, Intel Xeon).", "HSE06 single point, 4 runs (164 atoms): 594 to 761 s each on 16 vCPUs (AMD EPYC, Intel Xeon)."]}